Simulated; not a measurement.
{"formula": "Mn4Co8Ge3Si", "space_group": "R-3m", "property": "orbital make-up of the electronic states", "method": {"name": "r²SCAN, with Löwdin's projections of the states", "program": "our DFT code", "known_error": "In our tests on 61 crystals, our DFT code and VASP agreed within 0.05 eV on a centre and 1 point on a share nine times in ten, but another choice of orbitals often changes a share by 10 to 60% of itself, and typically moves a centre by 0.1 eV, or by 0.3 for an early metal's d and 0.7 for a metal's p."}, "notes": ["Our DFT code projects the states on free atoms' orbitals, made orthogonal by Löwdin's method, and our own script averages over energy, so counts and shares are approximate.", "A shell's centre is the mean energy of the middle 80% of its filled states, over all its element's atoms, and its marks are the means around their 10% and 90% points. Its count includes its share of the bonds, so a formally empty shell has one too.", "Energies are from the Fermi level, and states are counted down to −12 eV, or −17 for Ge 4s, Ge 4p and Si 3p. A shell may have gaps between its marks, so its centre is a mean and needn't be a level. Weight in a distant band can pull a mark far out, and the centre too.", "Densities of states are of both spins, and are converged to about 5%, except beside narrow peaks and in dips. Those at the Fermi level are averaged over about 0.1 eV, so beside a steep edge they take in its tail.", "The rest of the states lies in shells that aren't named, such as most elements' outer s, or in no orbital, as between the atoms. Most metals' empty p shells aren't projected on, so their neighbours' counts and shares take in part of that weight.", "The remaining notes are on the crystal's structure and ground state.", "r²SCAN puts the magnetic metals Cr, Fe and Co too low in energy beside many of their compounds, so one that has been made can seem unstable, most of all where that element is among its competing phases.", "r²SCAN can give a metal moments that are too large, or that the real one lacks, and can choose the wrong order."], "structure": {"cell": {"a": 4.001, "c": 39.226}, "sites": [["Mn", "6c", 0, 0, 0.1257], ["Mn", "6c", 0, 0, 0.3754], ["Co", "6c", 0, 0, 0.063], ["Co", "6c", 0, 0, 0.1867], ["Co", "6c", 0, 0, 0.3124], ["Co", "6c", 0, 0, 0.4388], ["Ge", "3a", 0, 0, 0], ["Ge", "6c", 0, 0, 0.2496], ["Si", "3b", 0, 0, 0.5]], "relaxed_in": "r²SCAN", "starting_structure": "a guess, made by putting other elements into another crystal's structure, and relaxing or resizing it with learned potentials"}, "values": {"filled_shells": {"Mn 3d": {"electrons_per_atom": 5.8, "centre_eV": -2.42, "lower_mark_eV": -4.7, "upper_mark_eV": -0.9}, "Co 3d": {"electrons_per_atom": 8.0, "centre_eV": -2.03, "lower_mark_eV": -4.2, "upper_mark_eV": -0.8}, "Ge 4s": {"electrons_per_atom": 1.4, "centre_eV": -10.11, "lower_mark_eV": -11.5, "upper_mark_eV": -5.5}, "Ge 4p": {"electrons_per_atom": 3.3, "centre_eV": -4.69, "lower_mark_eV": -6.7, "upper_mark_eV": -1.9}, "Si 3p": {"electrons_per_atom": 3.2, "centre_eV": -4.67, "lower_mark_eV": -6.7, "upper_mark_eV": -1.9}}, "states_at_the_fermi_level_per_eV_per_atom": 0.3, "mean_states_per_eV_per_atom_in_ranges_from_the_fermi_level": {"−1.5 to 0 eV": 1.43, "−0.3 to 0 eV": 0.39, "0 to 0.3 eV": 0.25, "0 to 1.5 eV": 0.22}, "shares_at_the_fermi_level_percent": {"Co 3d": 48, "Mn 3d": 28, "Ge 4p": 10, "Si 3p": 3, "Ge 4s": 1, "the rest": 9}, "states_at_the_fermi_level_per_eV_per_atom_of_its_element": {"Mn 3d": 0.34, "Co 3d": 0.29, "Ge 4s": 0.022, "Ge 4p": 0.16, "Si 3p": 0.16}}, "ground_state": {"method": "r²SCAN", "program": "our DFT code", "energy_above_hull_meV_per_atom": 1, "magnetic_order": "ferromagnetic"}, "notes_on_the_results": {"notes": ["Within 1.5 eV of the Fermi level the density of states, per eV and atom and averaged over about 0.1 eV, is highest (3.06) at −1.40 eV. It stays above half of that from −1.88 to −0.78 eV, which reaches beyond those 1.5 eV. Within 1.5 eV of the Fermi level it is lowest (0.16) at +1.20 eV."]}, "run_times": {"this_property": ["Our DFT code, r²SCAN single point with density of states (16 atoms, 10×10×10 k-mesh, 19×19×19 k-mesh for the density of states, spin-polarised): 4.1 min on 16 vCPUs (AMD EPYC)."]}}